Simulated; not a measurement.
{"material": "an amorphous solid of 49.0% Na₂O, 1.0% La₂O₃, 50.0% B₂O₃ by moles", "nominal_atomic_percent": {"B": 24.88, "La": 0.5, "Na": 24.38, "O": 50.25}, "how_its_cells_were_made": "The learned potential PET-MAD-S 1.6 cooled 6 melts of about 100 atoms (starting temperature 1600 to 2500 K) at 44 to 70 K/ps, with its pressure corrected to DFT's, to 45% of their starting temperature, and then to 300 K in a few ps. VASP, in r²SCAN+rVV10 without spin, then relaxed each glass's atoms and volume at 0 K. Springs kept the hot anions from pairing. So fast a quench leaves more disorder than a real glass has, and the composition may really crystallise or unmix.", "caution": "Some of these results are doubtful; see the notes after them.", "cell": "Number 3 of 6. One cell's values scatter about the glass's.", "atoms_in_the_cell": {"B": 25, "Na": 25, "O": 50}, "structure": {"method": "A learned potential's quench, last relaxed in r²SCAN+rVV10 by our DFT code.", "cubic_cell_side_angstrom": 10.694, "positions_angstrom": {"B": [[9.3, 4.15, 2.58], [0.67, 4.79, 4.03], [1.72, 7.15, 7.35], [6.8, 10.36, 5.49], [0.29, 8.13, 4.03], [4.49, 4.37, 5.63], [4.21, 3.98, 8.01], [7.56, 0.73, 3.39], [5.67, 1.55, 1.99], [7.4, 8.3, 7.12], [7.01, 10.43, 1.25], [9.23, 0.44, 1.76], [4.45, 6.57, 1.74], [5.53, 6.42, 4.57], [2.06, 5.72, 2.06], [7.83, 4.97, 4.56], [8.73, 7.6, 1.09], [3.29, 1.24, 1.81], [2.98, 0.48, 7.64], [6.37, 3.93, 9.34], [1.46, 0.64, 6.51], [10.42, 2.58, 8.76], [6.38, 8.11, 1.24], [10.52, 9.28, 1.11], [8.45, 0.31, 8.48]], "Na": [[4.34, 1.78, 10.02], [7.8, 8.14, 3.93], [8.0, 3.16, 7.39], [4.55, 8.74, 6.49], [10.56, 5.3, 10.58], [5.43, 1.61, 6.96], [5.8, 9.9, 9.2], [4.15, 1.39, 4.48], [0.73, 2.9, 1.23], [10.03, 2.68, 5.26], [1.07, 0.32, 10.11], [5.6, 3.89, 3.21], [10.2, 8.14, 9.1], [7.26, 5.05, 0.95], [2.85, 7.02, 4.49], [3.76, 4.04, 0.41], [8.09, 2.44, 10.68], [2.58, 8.92, 1.55], [4.93, 9.57, 3.39], [9.74, 9.6, 6.23], [6.83, 5.68, 7.06], [1.66, 4.23, 7.31], [1.04, 0.22, 3.52], [7.46, 6.91, 9.29], [9.9, 6.03, 6.35]], "O": [[2.83, 1.02, 6.31], [7.45, 1.11, 8.42], [6.58, 1.8, 2.98], [8.95, 1.05, 2.94], [1.31, 8.65, 3.52], [3.09, 6.72, 2.04], [7.52, 4.63, 9.15], [0.46, 0.63, 5.67], [1.6, 0.19, 7.87], [5.1, 5.45, 1.67], [9.42, 10.23, 8.5], [4.05, 0.29, 8.35], [9.08, 6.93, 0.02], [9.48, 8.56, 1.75], [8.5, 7.54, 7.33], [5.21, 7.69, 4.43], [0.82, 4.68, 5.33], [5.96, 3.36, 10.47], [8.16, 4.67, 3.24], [10.51, 10.66, 1.53], [6.86, 6.0, 4.68], [5.61, 3.79, 8.1], [0.72, 8.86, 0.26], [7.42, 7.33, 1.68], [8.29, 0.29, 0.78], [5.89, 0.66, 0.97], [10.44, 2.21, 9.96], [2.49, 7.83, 6.63], [6.7, 9.2, 0.48], [3.87, 4.7, 6.84], [2.52, 1.54, 0.77], [6.25, 8.15, 7.82], [4.53, 5.45, 4.72], [3.31, 3.56, 8.86], [7.52, 9.31, 6.09], [3.19, 0.22, 2.7], [8.35, 4.42, 5.65], [4.43, 2.17, 2.07], [5.0, 3.2, 5.34], [7.65, 0.55, 4.82], [9.25, 3.91, 1.29], [1.4, 5.73, 3.3], [9.98, 7.71, 4.67], [10.48, 3.93, 3.32], [10.33, 3.02, 7.58], [5.05, 7.85, 1.47], [5.48, 10.52, 5.51], [1.78, 4.93, 1.05], [0.89, 6.49, 8.04], [7.09, 10.18, 2.7]]}}, "density": {"method": "The volume that VASP's r²SCAN+rVV10 gave after the learned potential's quench.", "known_error": "It was 4% from the measured density (root mean square) in 45 oxide glasses and dense films.", "g_per_cm3": 2.23}, "thermal_conductivity": {"method": "Calculated by the harmonic theory of Allen and Feldman, in r²SCAN+rVV10 without spin, by our plane-wave PAW DFT code. That relaxed the cell's atoms again at its volume, to 0.003 eV/Å, and found its force constants by perturbation theory, at 500 eV and Γ. They were interpolated to 4×4×4 wavevectors, with the long-ranged forces of the Born charges. A mode's diffusivity sums its couplings to the others by the heat flux, and we gave that sum's delta function a Gaussian's standard deviation of 1 meV, which is four spacings of the lower half of the modes. The modes have Bose–Einstein statistics, and the structure is frozen at every temperature. Anharmonicity, the long free paths of sound waves, any electrons' heat and a film's interfaces are left out.", "known_error": "It usually reads low, and it failed its check on films. For about 55 bulk oxide glasses at room temperature, it gave a median 0.8 of the measured value, and 0.65 to 1.1 for eight in ten. About a quarter of those were measured as diffusivities, which we multiplied by our own heat capacities. For 19 oxide and nitride films the median was 0.8 too, but that range was 0.5 to 1.6, and it predicted the changes between one laboratory's films no better than assuming none. In–Zn and In–Ga–Zn oxides read 0.45 to 0.75, and no oxide of Hf or Zr could be checked. Other temperatures are nearly unchecked, and the cold values can be much lower still, as Si₃N₄'s was at 100 K.", "at_300_k_w_per_m_k": 0.614, "along_x_y_and_z_at_300_k_w_per_m_k": [0.672, 0.558, 0.612], "by_temperature_w_per_m_k": {"100 K": 0.415, "150 K": 0.51, "200 K": 0.56, "250 K": 0.591, "300 K": 0.614, "400 K": 0.648, "500 K": 0.671, "600 K": 0.689}}, "dielectric_response": {"method": "Perturbation theory in r²SCAN+rVV10 by our DFT code, on a shifted 2×2×2 mesh, with the ions' part from the harmonic modes at Γ. One soft mode can dominate that part in a cell.", "known_error": "These weren't themselves checked against measurements. In 356 oxide cells both constants were a median 2% above those of a method in VASP, whose static constant erred by about 25% against measured oxides. That one was 1.6 to 1.8 times too high for five of nine films with much La or Zr, and only 0.4 to 0.6 of the four highest measured constants, those of Nb₂O₅, SrTa₂O₆, LaLuO₃ and a bismuth borate.", "electronic_dielectric_constant": 2.21, "static_dielectric_constant": 5.86, "mean_born_charges_e": {"B": 1.84, "Na": 1.05, "O": -1.45}}, "notes_on_the_results": {"caution": ["In this cell, as last relaxed in r²SCAN+rVV10 by our DFT code, boron has only two neighbours within 2 Å at 4 of 25 sites. The learned potential's fast quench often leaves such atoms, which a real glass needn't have. In r²SCAN+rVV10, cells with them typically have a harmonic mode at 1,800 to 2,100 cm⁻¹, which cells without them lack."]}, "run_times": ["r²SCAN+rVV10 relaxation, perturbation theory with a field and Allen–Feldman sums in our DFT code (100 atoms): 406 s on 16 vCPUs (AMD EPYC)."]}